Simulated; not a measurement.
{"formula": "LiGaO2", "space_group": "Pna2_1", "property": "the electronic and static permittivities, Born charges and optical vibrations at Γ", "method": {"name": "the dielectric response, starting from the crystal as relaxed in PBE0", "program": "our DFT code", "run_in": "PBE0", "by_quantity": ["birefringence: PBE0, of the electrons alone, at long wavelengths; in size", "refractive index: PBE0, of the electrons alone, at long wavelengths"], "in_general": "Perturbation theory gives the electronic permittivity and, except in most magnets, the Born charges. Where it can't take the ground state's functional, another stands in. Harmonic vibrations give the ions' part. Against measurements, r²SCAN's electronic permittivity was typically 5% off (HSE06's 2%), at worst 31% high or 66% low, and the top frequency 3%. Across 120 crystals, r²SCAN's static permittivity was typically 4% off below 20, and 21% above. Our DFT code gives the electrons' response and force constants. A repeat uses VASP. Our own scripts take slopes where runs give only forces or Berry phases, impose symmetry and sum rules, find the modes, and apply Gonze and Lee's formulas.", "caveats": ["Our DFT code calculated the response to a field and the vibrations at Γ by perturbation theory in PBE0, for the relaxed crystal. The force constants come from a coarser k-mesh than usual, and are corrected by the change that r²SCAN shows between the two. The field's k-mesh was a little too coarse. So the response is corrected by two thirds of the change that r²SCAN shows from that mesh to a converged one, since HSE06's electronic permittivity changed by about that share in our tests."]}, "values": {"electronic_permittivity": 2.98, "static_permittivity": 6.6, "refractive_index": 1.725, "birefringence": 0.029, "lowest_optical_vibration_at_Γ_in_cm⁻¹": 130, "highest_vibration_at_Γ_without_the_longitudinal_shift_in_cm⁻¹": 727, "highest_vibration_at_Γ_with_the_longitudinal_shift_in_cm⁻¹": 787}, "structure": {"cell": {"a": 5.405, "b": 6.358, "c": 5.015}, "sites": [["Li", "4a", 0.0823, 0.1244, 0], ["Ga", "4a", 0.0826, 0.6261, -0.0042], ["O", "4a", 0.0694, 0.6126, 0.6268], ["O", "4a", 0.092, 0.1382, 0.6045]], "relaxed_in": "PBE0", "starting_structure": "a measured one from the Crystallography Open Database"}, "notes_on_the_results": {"notes": ["Our DFT code calculated the response to a field and the vibrations at Γ by perturbation theory in PBE0, for the relaxed crystal. The force constants come from a coarser k-mesh than usual, and are corrected by the change that r²SCAN shows between the two. The field's k-mesh was a little too coarse. So the response is corrected by two thirds of the change that r²SCAN shows from that mesh to a converged one, since HSE06's electronic permittivity changed by about that share in our tests. Uncorrected, its mean is 2.97.", "Electronic permittivity ε∞, with the ions held: 3.01 along a, 2.91 along b and 3.00 along c, with a mean of 2.98. Well below the gap and above the vibrations, the mean gives a refractive index of 1.725, and the birefringence is 0.029.", "Born charges in e, as means over directions: Li +1.03, Ga +2.68, O1 −1.85 (principal values −2.42, −1.69 and −1.45), O2 −1.86 (principal values −2.41, −1.69 and −1.48). For a shift and a field along c they are +1.04, +2.74, −2.23 and −1.55.", "Static permittivity, with the ions free and the cell held: 6.64 along a, 6.13 along b and 7.15 along c, with a mean of 6.64. Of the 3.67 that the ions add to the mean, 0.52 comes from the vibration at 520 cm⁻¹ (kinetic energy 77% O and 20% Ga), 0.48 from that at 409 cm⁻¹ (72% Li and 27% O) and 0.47 from that at 395 cm⁻¹ (85% Li and 12% O). The lowest vibration that adds 0.1 or more is at 303 cm⁻¹ (74% O and 20% Ga), and adds 0.13. The polar vibrations' mean frequency, weighted by what each adds and taken over inverse squares, is 427 cm⁻¹. That leaves out those under 303 cm⁻¹, which together add only 0.08.", "Optical vibrations at Γ, without the longitudinal shift, run from 130 to 727 cm⁻¹, and number 45. The lowest one's kinetic energy is 81% Ga and 18% O, and the highest one's 99% O. With the field that a long polar wave brings, the highest frequency in any direction is 787 cm⁻¹, and that vibration's kinetic energy is 78% O and 15% Ga."]}, "run_times": {"this_calculation": ["Our DFT code, PBE0 DFPT Γ-point phonons with their ground state (16 atoms, 24 k-points): 7.0 min on 16 vCPUs (AMD EPYC).", "Our DFT code, r²SCAN DFPT Γ-point phonons with their ground state, 2 runs (16 atoms): 61 s (24 k-points) and 81 s (54 k-points) on 16 vCPUs (AMD EPYC).", "Our DFT code, PBE0 single point (16 atoms, 3×3×3 k-mesh): 51 s on 16 vCPUs (AMD EPYC).", "Our DFT code, PBE0 DFPT permittivity and Born charges with their ground state (16 atoms, 3×3×3 k-mesh): 2.2 min on 16 vCPUs (AMD EPYC).", "Our DFT code, r²SCAN DFPT permittivity and Born charges with their ground state (16 atoms, 3×3×3 k-mesh): 1.9 min on 4 vCPUs (AMD EPYC).", "Our DFT code, r²SCAN DFPT permittivity and Born charges with their ground state (16 atoms, 54 k-points, 96-point k-mesh for the field's response in a reduced basis): 63 s on 16 vCPUs (AMD EPYC).", "Together these used 3.7 vCPU-hours."]}}